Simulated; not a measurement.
{"formula": "SrRhPF", "space_group": "P4/nmm", "property": "electric field gradients and quadrupole couplings", "method": {"name": "r²SCAN", "program": "dft", "known_error": "In our tests on 74 crystals, none a known magnet or with a U, 83 quadrupole couplings lay typically 10% from the measured ones, but small ones can be far off, and in four salts with nearly degenerate d orbitals Fe's Mössbauer splittings were mostly 1.6 to 3 times too large."}, "notes": ["The gradients are for atoms at rest. Vzz is the tensor's principal value of largest size. A coupling is the size of eQVzz/h, for the isotope's tabulated quadrupole moment Q (Stone, IAEA, INDC(NDS)-0833, 2021).", "The gradients are those of the magnetic state, whose order, uneven filling of the orbitals or slight distortion can give a site a gradient or an asymmetry that the structure's symmetry forbids. Where it makes a site's atoms differ, the largest is given. An NQR line leaves out the hyperfine field of that order, which would split it."], "caution": "Some of these results are doubtful; see the notes after them.", "structure": {"origin_choice": 2, "cell": {"a": 4.033, "c": 8.614}, "sites": [["Sr", "2c", 0.25, 0.25, 0.3354], ["Rh", "2a", 0.75, 0.25, 0], ["P", "2c", 0.25, 0.25, 0.8598], ["F", "2b", 0.75, 0.25, 0.5]], "relaxed_in": "r²SCAN", "starting_structure": "a calculated one from the Alexandria database"}, "values": {"sites": {"Sr": {"Vzz_1e21_V_per_m2": -1.1, "asymmetry": 0.0, "Vzz_axis": "along c", "isotope": "87Sr", "quadrupole_coupling_size_MHz": 8.11, "highest_NQR_line_MHz": 1.35}, "Rh": {"Vzz_1e21_V_per_m2": 1.19, "asymmetry": 0.0}, "P": {"Vzz_1e21_V_per_m2": -2.55, "asymmetry": 0.0}, "F": {"Vzz_1e21_V_per_m2": 1.33, "asymmetry": 0.0}}}, "ground_state": {"method": "r²SCAN", "program": "dft", "energy_above_hull_meV_per_atom": 7, "magnetic_order": "ferromagnetic", "kind_of_order_is_decided_in_this_method": false}, "notes_on_the_results": {"notes": ["At Rh, P and F, a coarser mesh of k-points may change the gradient by up to a quarter, or by 0.04 × 10²¹ V/m² where it is small.", "The remaining notes are on the crystal's structure and ground state.", "The magnetic order is undecided, since the lowest states are too close to rank with confidence. DFT often gives a metal weak moments that the real one lacks, so this one's may not be real."]}, "run_times": {"this_property": ["r²SCAN single point with electric field gradients, 2 runs (8 atoms, spin-polarised): 25 s (1,280 k-points) and 47 s (2,800 k-points) on 16 vCPUs (AMD EPYC)."]}}